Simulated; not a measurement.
{"formula": "Cu2ScGaO4", "space_group": "P-3m1", "property": "lattice thermal conductivity", "of": {"temperature_K": 300}, "method": {"name": "the phonons' Boltzmann equation with three-phonon, four-phonon and isotope scattering, and wave-like tunnelling between branches, on forces from r²SCAN", "program": "The DFT code, phono3py 4.13 and FourPhonon 1.3, with our own scripts for the force constants", "known_error": "In our test of r²SCAN near 300 K on 44 crystals that are bonded in three dimensions, it lay typically 13% above single crystals' measured values and 50% above polycrystals', and one in ten was off by a factor of 2."}, "notes": ["The conductivity is a mean over directions, for the perfect lattice as it is at 0 K, whether or not that survives to this temperature.", "The force constants were fitted to the forces in 108 randomly displaced supercells, with Born charges found by perturbation theory with r²SCAN.", "The strongest bonds set the cubic forces' share, which says little of a loosely held atom.", "The carriers' medians are weighted by the heat that each mode carries, and that of the free path needn't be the product of the other two. These medians follow whichever modes still carry the heat, so more scattering can raise them.", "Branches are counted from the lowest at each wavevector.", "The phonons' mesh has 1,445 wavevectors, and a listed mode's share of the heat is that of all its equivalent wavevectors together. The modes nearest Γ also stand for the longer waves that the mesh misses, so their shares, and those of the lowest frequencies, depend on the mesh.", "Tunnelling between branches is in the conductivity, and is left out of the shares of the heat and of the medians.", "The crystal is taken as perfectly ordered, and any mixing of its elements on one kind of site, as in a solid solution, would usually lower the conductivity, and greatly if their masses differ widely.", "An element's sites are numbered in the order in which the structure lists them.", "Wavevectors q are in the reciprocal axes of the conventional cell.", "The remaining notes are on the crystal's structure and ground state.", "r²SCAN binds monovalent Cu in oxides too weakly against divalent Cu and the metal, by about 0.1 eV for each Cu atom in our test against measurement. So it makes Cu₂O unstable against CuO and Cu, though the real one is stable.", "r²SCAN puts Cu's and Ag's filled d levels too high, so such a compound's gap is typically 0.8 to 1.5 eV too narrow, and can close."], "structure": {"cell": {"a": 3.092, "c": 11.411}, "sites": [["Cu", "2d", "1/3", "2/3", 0.2538], ["Sc", "1a", 0, 0, 0], ["Ga", "1b", 0, 0, 0.5], ["O", "2d", "1/3", "2/3", 0.0937], ["O", "2d", "1/3", "2/3", 0.4154]], "relaxed_in": "r²SCAN", "starting_structure": "a calculated one from the Open Quantum Materials Database"}, "values": {"conductivity_W_per_m_K": 17, "conductivity_by_axis_W_per_m_K": {"a": 14, "b": 14, "c": 24}, "isotopically_pure_conductivity_W_per_m_K": 17, "conductivity_in_100_nm_grains_W_per_m_K": 9.9, "conductivity_by_axis_within_one_100_nm_grain_W_per_m_K": {"a": 8.5, "b": 8.5, "c": 13}, "frequency_below_which_heat_is_carried_in_100_nm_grains_cm-1": {"50%": 122, "90%": 322}, "percent_of_heat_by_the_lowest_three_branches_in_100_nm_grains": 25, "lattice_thermal_diffusivity_mm2_per_s": 6.2, "isochoric_heat_capacity_MJ_per_m3_K": 2.74, "heat_carriers": {"median_free_path_nm": 62, "median_speed_km_per_s": 3.7, "median_lifetime_ps": 15, "percent_of_heat_capacity_that_carries_half_the_heat": 1.1}, "frequency_below_which_heat_is_carried_cm-1": {"50%": 82, "90%": 250}, "percent_of_heat_by_frequency_cm-1": {"0 to 50": 25, "50 to 100": 29, "100 to 150": 20, "150 to 200": 10, "200 to 250": 5, "250 to 300": 3, "300 to 350": 2, "over 350": 5}, "percent_of_heat_by_branch": {"1": 18, "2": 15, "3": 8, "4": 8, "5": 21, "6": 2, "7 to 24": 28}, "modes_that_carry_the_most_heat": [{"branch": 1, "at": "q = (1/17, 0, 0)", "equivalent_wavevectors": 6, "frequency_cm-1": 16, "speed_km_per_s": 2.3, "lifetime_ps": 500, "percent_of_heat": 5.3}, {"branch": 5, "at": "q = (0, 0, 1/5)", "equivalent_wavevectors": 2, "frequency_cm-1": 53, "speed_km_per_s": 9.1, "lifetime_ps": 62, "percent_of_heat": 2.9}, {"branch": 2, "at": "q = (0, 0, 1/5)", "equivalent_wavevectors": 2, "frequency_cm-1": 13, "speed_km_per_s": 2.3, "lifetime_ps": 920, "percent_of_heat": 2.7}, {"branch": 1, "at": "q = (0, 0, 1/5)", "equivalent_wavevectors": 2, "frequency_cm-1": 13, "speed_km_per_s": 2.3, "lifetime_ps": 920, "percent_of_heat": 2.7}, {"branch": 2, "at": "q = (1/17, 1/17, 1/5)", "equivalent_wavevectors": 12, "frequency_cm-1": 50, "speed_km_per_s": 4.4, "lifetime_ps": 40, "percent_of_heat": 2.1}, {"branch": 4, "at": "q = (1/17, 0, 1/5)", "equivalent_wavevectors": 6, "frequency_cm-1": 60, "speed_km_per_s": 6.9, "lifetime_ps": 24, "percent_of_heat": 1.9}, {"branch": 3, "at": "q = (0, 1/17, 1/5)", "equivalent_wavevectors": 6, "frequency_cm-1": 60, "speed_km_per_s": 6.5, "lifetime_ps": 26, "percent_of_heat": 1.8}, {"branch": 3, "at": "q = (1/17, 0, 0)", "equivalent_wavevectors": 6, "frequency_cm-1": 44, "speed_km_per_s": 5.3, "lifetime_ps": 31, "percent_of_heat": 1.8}], "heat_capacity_weighted_anharmonic_linewidth_percent_of_frequency": 2.1, "cubic_forces_at_classical_thermal_displacements_percent_of_harmonic": 18, "four_phonon_percent_of_heat_carrying_phonons_scattering": 11, "tunnelling_percent_of_conductivity": 2}, "ground_state": {"method": "r²SCAN", "program": "dft", "energy_above_hull_meV_per_atom": 38, "magnetic_order": "none"}, "notes_on_the_results": {"notes": ["The conductivity would be 17% higher without four-phonon scattering, and unchanged in the relaxation-time approximation.", "Our own correction for the longest sound waves, which phono3py's mesh samples poorly, gives 10% of the conductivity.", "The grains' walls are taken to scatter every phonon. The conductivity in grains includes 0.29 W/(m K) of tunnelling, which was calculated again with the walls' scattering added to the modes' widths. The values by axis within one grain include tunnelling.", "By the fitted force constants, the lowest optical mode at Γ is 55 cm⁻¹, moving the atoms mostly perpendicular to c, with 35% of its kinetic energy on Ga, 34% on O (20% on O1 and 13% on O2) and 31% on Sc; and the lowest mode of the waves that double the cell, at A, is 31 cm⁻¹, moving the atoms mostly perpendicular to c, with 50% of its kinetic energy on Ga, 28% on Cu and 22% on O (22% on O2). Under 40 cm⁻¹ the fit can be off by tens of cm⁻¹, and can hide a weak instability. A mode can be low because its atoms are heavy, so these shares needn't show which atom is held most loosely.", "A separate calculation of its harmonic spectrum, by frozen waves, found no imaginary mode at its own wavevectors."]}, "run_times": {"this_property": ["Drawing of randomly displaced supercells: 1 s on 4 vCPUs (AMD EPYC).", "r²SCAN single point, 82 runs: from 12 s (24 atoms, 18 k-points) to 35 s (32 atoms, 24 k-points) on 4 vCPUs (AMD EPYC), summing to 31 min.", "r²SCAN single point, 30 runs: from 11 s (24 atoms, 50 k-points) to 24 s (40 atoms, 24 k-points) on 16 vCPUs (AMD EPYC), summing to 7.2 min.", "r²SCAN DFPT permittivity and Born charges with their ground state (8 atoms, 225 k-points, further k-points of its own for the field's response): 8 s on 16 vCPUs (AMD EPYC).", "phono3py and FourPhonon, phonon Boltzmann transport with three-phonon scattering and randomly sampled four-phonon processes, after a fit of force constants to given forces (8 atoms, 1,445 three-phonon q-points): 4.9 min on 16 vCPUs (Intel Xeon).", "Together these used 5.3 vCPU-hours."]}}